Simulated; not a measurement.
{"material": "amorphous C₈₈H₁₂ at 2.746 g/cm³", "family": "covalent amorphous films", "design": {"base": "C", "second": "H", "second_percent": 12, "third": null, "third_percent": 0, "fourth": null, "fourth_percent": 0, "packing": 85}, "nominal_atomic_percent": {"C": 88.0, "H": 12.0}, "method": "One cell of this glass, which learned potentials quenched from the melt and DFT then relaxed. One cell's values scatter about the glass's. Springs hindered gas molecules from forming while it was hot, and where there is Si they also hinder any O from bonding to C or H. The density is an input. So fast a quench leaves far more dangling bonds than a real film has, and the composition may really crystallise or unmix. VASP then calculated the cells in r²SCAN+rVV10 at one k-point, without spin. A cell counts as relaxed if no force is over 0.15 eV/Å. A learned potential proposes how the ions follow a strain or a field, and directions in which it slides are pinned. That can leave one cell's modulus a fifth too high. The moduli are Voigt's averages, an upper bound. Neighbours are counted within 0.4 Å of the sum of their covalent radii but not across four-membered rings, and their means are over the atoms other than hydrogen. The mean bond length averages each kind of bond's median, and leaves out bonds to hydrogen. The formation energy is from the elements' crystals and molecules, whose runs had their own cutoff and k-meshes, with no correction. The electrons' responses are plain r²SCAN's. The spectrum is of independent electrons on a finer mesh, with the empty bands raised by HSE06's shift. The index is at 633 nm, from ε∞ in a finite field, with that spectrum's dispersion. A defect's absorption can pull a cell's index below √ε∞.", "check_against_measurements": {"summary": "Against measurements on deposited films, at their measured densities, this method's mean error, and its root-mean-square error in a change, were: Young's modulus 15% high and 31% (9 cases, and 4 with no value); index 31% high and 76% (10 cases, and 7 with no value); dielectric constant κ 4% low and 23% (13 cases, and 1 with no value). Over amorphous materials of all sorts, they were 1% high and 2% for 50 bond lengths, and 1% high and 13% for 53 coordination numbers. The index did no better than predicting no change. No formation energy or thermal conductivity was compared.", "properties": {"Young's modulus": {"bar": "missed, with an error in a change of 31%, against a bar of 22% and 143% for predicting no change", "least_change_taken_as_resolved": "37%"}, "dielectric constant κ": {"bar": "missed, with an error in a change of 23%, against a bar of 15% and 40% for predicting no change", "least_change_taken_as_resolved": "27%"}, "mean bond length": {"bar": "missed, with an error in a change of 2.7% among films, against a bar of 2% and 22% for predicting no change", "least_change_taken_as_resolved": "4%"}, "mean coordination number": {"bar": "missed, with an error in a change of 13% (15% among films), against a bar of 10% and 69% for predicting no change", "least_change_taken_as_resolved": "17%"}}, "failed": {"refractive index": "an error in a change of 76%, against a bar of 3.5% and 18% for predicting no change"}}, "atoms_in_the_cell": {"C": 93, "H": 12}, "density_g_per_cm3": 2.746, "youngs_modulus_gpa": 483.948, "mean_coordination": 3.441, "mean_bond_length_angstrom": 1.479, "formation_energy_ev_per_atom": 0.509, "pressure_gpa": 17.269, "bulk_modulus_gpa": 290.656, "shear_modulus_gpa": 197.934, "failures": [], "structure_from_the_learned_potential": {"cubic_cell_side_angstrom": 8.806, "positions_angstrom": {"C": [[3.2, 5.283, 4.236], [4.155, 6.637, 1.701], [2.027, 6.813, 5.694], [7.364, 2.533, 0.915], [3.179, 5.364, 7.546], [5.134, 3.449, 2.623], [5.949, 8.287, 4.226], [4.799, 0.042, 8.009], [6.976, 5.054, 5.229], [4.73, 4.32, 1.511], [5.208, 8.366, 0.386], [1.451, 6.663, 8.061], [8.683, 8.024, 0.411], [3.942, 4.632, 6.708], [6.709, 2.737, 5.272], [4.322, 2.88, 1.501], [7.845, 0.267, 0.27], [6.79, 1.832, 7.734], [2.744, 6.598, 4.486], [6.174, 2.474, 0.084], [4.734, 0.082, 4.504], [8.519, 3.519, 3.716], [6.857, 8.534, 3.134], [2.613, 1.061, 4.191], [3.157, 3.096, 5.141], [0.504, 3.77, 6.047], [0.713, 7.525, 5.518], [8.612, 2.652, 6.5], [4.097, 2.358, 7.245], [6.744, 5.185, 6.599], [6.152, 6.262, 7.291], [2.668, 4.765, 2.863], [4.785, 8.245, 6.765], [5.83, 3.778, 8.3], [0.234, 1.451, 2.189], [2.802, 0.849, 5.73], [0.591, 3.546, 7.475], [1.157, 6.427, 1.617], [4.655, 3.589, 7.405], [4.003, 0.902, 3.577], [0.196, 1.373, 5.985], [1.641, 2.863, 8.206], [2.518, 2.551, 3.99], [5.765, 4.809, 0.534], [0.62, 4.155, 4.816], [3.348, 2.161, 6.102], [4.144, 1.334, 8.289], [7.03, 4.062, 7.445], [2.824, 2.623, 1.566], [8.26, 7.828, 3.105], [7.62, 6.48, 3.304], [1.471, 0.759, 6.638], [6.529, 0.585, 2.143], [8.774, 4.385, 2.399], [2.645, 1.0, 1.467], [2.517, 3.264, 2.855], [7.706, 1.214, 1.425], [6.274, 7.293, 5.132], [7.031, 4.858, 1.305], [5.746, 7.28, 6.424], [1.691, 6.019, 0.444], [1.331, 0.359, 2.153], [2.647, 7.531, 3.461], [4.961, 1.849, 0.659], [1.623, 1.382, 8.045], [2.754, 0.771, 8.786], [0.497, 7.592, 8.031], [0.447, 7.772, 1.759], [2.31, 3.468, 0.387], [7.141, 2.794, 6.693], [7.001, 6.257, 4.526], [0.486, 8.3, 6.77], [5.195, 0.593, 1.448], [4.074, 8.802, 5.717], [7.204, 3.782, 4.572], [3.596, 5.234, 1.656], [7.458, 0.686, 7.819], [2.256, 6.301, 6.974], [3.575, 7.647, 2.408], [2.726, 4.974, 0.303], [0.098, 1.108, 4.552], [7.668, 5.417, 2.337], [5.083, 7.01, 0.669], [8.084, 0.295, 6.591], [8.349, 4.279, 8.291], [1.204, 5.344, 2.601], [1.774, 8.745, 3.548], [5.639, 6.098, 8.634], [3.882, 0.318, 2.198], [3.53, 4.431, 5.287], [0.459, 8.448, 4.246], [8.773, 2.003, 3.56], [8.066, 3.818, 0.98]], "H": [[0.888, 5.838, 3.506], [6.667, 1.756, 4.83], [0.65, 2.263, 1.607], [4.514, 1.848, 3.517], [8.539, 5.338, 8.309], [8.758, 6.741, 5.507], [1.224, 4.996, 4.63], [0.709, 1.089, 8.544], [7.389, 8.737, 5.857], [6.151, 3.102, 2.639], [2.748, 8.505, 8.606], [4.748, 3.655, 3.6]]}}, "structure_relaxed_by_dft": {"cubic_cell_side_angstrom": 8.806, "positions_angstrom": {"C": [[3.229, 5.297, 4.24], [4.151, 6.636, 1.701], [2.003, 6.792, 5.679], [7.356, 2.548, 0.916], [3.172, 5.343, 7.541], [5.158, 3.45, 2.619], [5.953, 8.293, 4.223], [4.792, 0.033, 8.027], [6.958, 5.052, 5.226], [4.737, 4.323, 1.511], [5.212, 8.368, 0.397], [1.443, 6.663, 8.059], [8.65, 8.007, 0.416], [3.972, 4.645, 6.697], [6.721, 2.723, 5.258], [4.331, 2.879, 1.505], [7.813, 0.267, 0.284], [6.768, 1.83, 7.708], [2.749, 6.625, 4.495], [6.173, 2.482, 0.083], [4.743, 0.09, 4.509], [8.536, 3.526, 3.716], [6.874, 8.523, 3.123], [2.617, 1.075, 4.196], [3.157, 3.112, 5.141], [0.514, 3.765, 6.038], [0.693, 7.517, 5.515], [8.617, 2.653, 6.5], [4.113, 2.368, 7.253], [6.739, 5.194, 6.6], [6.154, 6.268, 7.307], [2.674, 4.776, 2.862], [4.761, 8.242, 6.771], [5.836, 3.788, 8.308], [0.237, 1.46, 2.191], [2.793, 0.863, 5.741], [0.59, 3.538, 7.469], [1.154, 6.42, 1.61], [4.671, 3.587, 7.407], [4.005, 0.91, 3.589], [0.183, 1.369, 5.995], [1.639, 2.862, 8.203], [2.528, 2.57, 3.985], [5.778, 4.816, 0.543], [0.612, 4.161, 4.804], [3.317, 2.187, 6.115], [4.149, 1.336, 8.3], [7.03, 4.067, 7.441], [2.839, 2.628, 1.559], [8.261, 7.818, 3.106], [7.614, 6.463, 3.307], [1.461, 0.739, 6.647], [6.537, 0.57, 2.135], [8.801, 4.387, 2.4], [2.649, 1.0, 1.467], [2.52, 3.276, 2.851], [7.719, 1.24, 1.424], [6.241, 7.276, 5.128], [7.046, 4.863, 1.305], [5.726, 7.282, 6.42], [1.693, 6.018, 0.447], [1.332, 0.366, 2.154], [2.653, 7.554, 3.465], [4.967, 1.853, 0.664], [1.614, 1.375, 8.05], [2.754, 0.772, 8.786], [0.456, 7.57, 8.032], [0.43, 7.764, 1.761], [2.314, 3.46, 0.384], [7.138, 2.791, 6.678], [6.958, 6.241, 4.514], [0.469, 8.284, 6.766], [5.193, 0.594, 1.455], [4.072, 0.014, 5.728], [7.215, 3.777, 4.563], [3.598, 5.229, 1.651], [7.471, 0.716, 7.829], [2.239, 6.28, 6.978], [3.579, 7.657, 2.419], [2.72, 4.959, 0.3], [0.084, 1.104, 4.556], [7.686, 5.401, 2.344], [5.064, 7.008, 0.676], [8.074, 0.293, 6.59], [8.354, 4.279, 8.279], [1.22, 5.352, 2.605], [1.771, 8.763, 3.552], [5.64, 6.102, 8.633], [3.888, 0.324, 2.205], [3.572, 4.452, 5.279], [0.46, 8.444, 4.252], [8.773, 2.001, 3.561], [8.08, 3.831, 0.964]], "H": [[0.879, 5.857, 3.497], [6.682, 1.732, 4.827], [0.666, 2.282, 1.631], [4.535, 1.85, 3.531], [8.534, 5.347, 8.307], [8.745, 6.721, 5.487], [1.187, 5.027, 4.628], [0.718, 1.065, 8.564], [7.349, 8.765, 5.874], [6.185, 3.112, 2.617], [2.738, 8.505, 8.601], [4.792, 3.638, 3.61]]}}, "run_times": ["melt and quenches on learned NEPs in LAMMPS, and an anneal on PET-MAD-S 1.6, 6 runs (105 to 112 atoms): 5,535 to 7,261 s each on 4 vCPUs (AMD EPYC).", "r²SCAN+rVV10 relaxation in VASP, 5 runs (105 to 112 atoms): 192 to 833 s each on 16 vCPUs (AMD EPYC, Intel Xeon).", "r²SCAN response to a field in VASP (112 atoms): 1,825 s on 16 vCPUs (AMD EPYC).", "r²SCAN+rVV10 force constants in VASP (112 atoms): 776 s on 16 vCPUs (AMD EPYC).", "r²SCAN+rVV10 elastic constants in VASP, 5 runs (105 to 112 atoms): 635 to 820 s each on 16 vCPUs (AMD EPYC).", "HSE06 levels in VASP, 3 runs (106 to 112 atoms): 72 to 97 s each on 16 vCPUs (AMD EPYC).", "r²SCAN optical spectrum in VASP, 3 runs (106 to 112 atoms): 215 to 495 s each on 16 vCPUs (AMD EPYC).", "r²SCAN response to a field in VASP, with no result, 2 runs: 40 to 55 s each on 16 vCPUs (AMD EPYC, Intel Xeon)."]}